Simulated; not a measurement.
{"formula": "K2ErBiSe4", "space_group": "P2/m", "property": "effective masses", "method": {"name": "r²SCAN+rVV10 without spin–orbit coupling or phonons, as the bare bands' conductivity masses, averaged over each edge's carriers at 300 K", "program": "Our DFT code and BoltzTraP2 26.3.1", "known_error": "Without spin–orbit coupling, masses in compounds of Tl, Pb, Bi, Po or At can be far off, and in our tests on two lead chalcogenides were about four times the measured ones or more."}, "notes": ["A carrier's mass is the harmonic mean over directions.", "The distance to the next band is the least at one k-point, among the states within 0.1 eV of the edge.", "Spin–orbit coupling on its heavy atoms can change the masses markedly.", "Real 4f levels, which are left out, can lie within the gap, and then take the place of a band edge.", "Coordinates of k are in the reciprocal axes of the conventional cell.", "The remaining notes are on the crystal's structure and ground state.", "Er is calculated as trivalent, with its 4f electrons held in the core, so their moment and levels are left out. Its PAW file is pslibrary's, regenerated with an added f projector that was set by agreement with VASP.", "Without spin–orbit coupling, the gap in r²SCAN+rVV10 of a compound of Pb, Bi or Po can be far wider than the real one, as it is in PbTe and Bi₂Te₃.", "With spin–orbit coupling a gap in r²SCAN+rVV10 is usually too narrow, so it needn't be nearer the real one than the gap without.", "The ground state's values with spin–orbit coupling are our DFT code's without it, plus the changes that VASP finds in r²SCAN, since our DFT code can't add it with our PAW files that hold 4f electrons in the core."], "caution": "The crystal's structure or ground state is in some doubt; see the notes after the results.", "values": {"electron_mass_mₑ": 0.38, "electron_masses_by_direction_mₑ": {"along b": 0.2, "at 5° from a": 0.39, "at 5° from the normal to the ab plane": 2.0}, "electron_density_of_states_mass_mₑ": 0.52, "effective_density_of_conduction_states_at_300_K_per_cm3": 9.4e+18, "conduction_bottom_at": "zone-boundary point k = (0, 0, 0.5)", "distance_to_the_next_conduction_band_eV": 0.56, "hole_mass_mₑ": 1.1, "hole_masses_by_direction_mₑ": {"at 2° from a": 0.5, "along b": 2.1, "at 2° from the normal to the ab plane": 6.7}, "hole_density_of_states_mass_mₑ": 2.1, "effective_density_of_valence_states_at_300_K_per_cm3": 7.4e+19, "valence_top_at": "zone-boundary point k = (0.5, 0, 0)", "distance_to_the_next_valence_band_eV": 0.29}, "structure": {"cell": {"a": 7.31, "b": 4.189, "c": 7.933, "beta": 107.6}, "sites": [["K", "1a", 0, 0, 0], ["K", "1e", 0.5, 0.5, 0], ["Er", "1f", 0, 0.5, 0.5], ["Bi", "1g", 0.5, 0, 0.5], ["Se", "2m", 0.2275, 0, 0.7074], ["Se", "2n", 0.2534, 0.5, 0.2876]], "relaxed_in": "r²SCAN+rVV10", "starting_structure": "a calculated one from the Alexandria database"}, "ground_state": {"method": "r²SCAN+rVV10", "program": "our DFT code", "energy_above_hull_meV_per_atom": 2, "magnetic_order_without_4f_moments": "none"}, "notes_on_the_results": {"notes": ["The remaining notes are on the crystal's structure and ground state.", "The ground state's band edges weren't searched for again with spin–orbit coupling, so its gap with that may be too wide."]}, "run_times": {"this_property": ["Our DFT code, r²SCAN+rVV10 single point with band energies, 5 runs (8 atoms, 48 k-points): from 6 s (bands at 254 k-points) to 20 s (bands at 320 k-points) on 16 vCPUs, summing to 68 s.", "BoltzTraP2, band interpolation and Boltzmann transport (8 atoms, 3 bands, 570 irreducible k-points): 6 s on 4 vCPUs (AMD EPYC).", "Together these used 19 vCPU-minutes."]}}